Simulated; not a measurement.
{"material": "BiYO₃/BaSnO₃ on BaSnO₃(001)", "family": "junctions of perovskite oxides", "design": {"substrate": "BaSnO3", "face": "001", "first": "BiYO3", "second": "BaSnO3"}, "junction": "BiYO₃/BaSnO₃ on BaSnO₃(001)", "structure": "perovskite", "substrate": "BaSnO₃", "face": "(001)", "method": {"program": "dft", "version": "0.2.0 for most permittivities and relaxations of superlattices", "settings": "PAW at 520 eV. Each layer is relaxed in r²SCAN as a strained bulk crystal. Its band edges are those of a dielectric-dependent hybrid, which is PBE0 with its share of exact exchange set once to the inverse of the layer's electronic permittivity in r²SCAN. r²SCAN adds the shifts from a finer k-mesh and from spin–orbit coupling. The potentials at the atoms of an r²SCAN superlattice line up the two layers, whose middles are held while the interfaces relax, and the barriers are the mean of its two interfaces'."}, "check_against_measurements": {"summary": "The barrier for holes was compared with five measured junctions (Schafranek et al., 2011; Treske et al., 2015; Baniecki et al., 2017; Kim et al., 2019; Hoffmann et al., 2026), which are too few for a verdict. Two of the five are photoemission values that their authors think 0.3 and 0.4 eV too small, and two more junctions were left out since laboratories disagree. Its mean error was 0.58 eV in a value, more than the measured values' mean size of 0.34 eV, and 0.43 eV in a change between two junctions, which beats predicting no change (0.73 eV) only through one of the five. Two barriers calculated as 1.1 eV were measured as 0.16 and 0.30 eV, and one calculated as −0.54 eV as 0.15 eV. HSE06, which hadn't been chosen beforehand, did better on the same five, with 0.37 eV in a value and 0.16 eV in a change. The barrier for electrons did worse than predicting no change, with a mean error of 1.2 eV on six junctions, whose values were derived from valence offsets and gaps, or from tunnelling fits that their authors call underestimates (Kim et al., 2017 and 2019; Cho et al., 2021). Alloys and the gaps are unchecked.", "properties": {"barrier for holes": {"bar": "missed, with too few cases, an error in a change of 0.43 eV, against a bar of 0.35 and 0.73 for predicting no change, and an error in a value of 0.58 eV, against a bar of 0.17", "least_change_taken_as_resolved": "0.75 eV"}}, "failed": {"barrier for electrons": "an error in a change of 0.83 eV, against a bar of 0.13 and 0.27 for predicting no change"}}, "warnings": "An alloy is one small ordered cell, the interfaces are undoped, and the atoms don't vibrate. Whether a layer could be grown, or would relax its strain, separate or take another structure, is untested. Each bulk layer keeps a centre of inversion, so a ferroelectric is calculated unpolarised. The superlattice's free planes can polarise. In five junctions with a titanate, barring their moves in the plane changed the r²SCAN line-up by up to 0.05 eV. Relaxed in the DFT code's r²SCAN, eleven alloys' lattice constants lay from 0.1% below to 0.8% above the interpolated ones, so an alloy's strains can be out by that much. Two B cations in equal amounts are in rock-salt order, whose gap may be far from a random alloy's. The layers share an AO plane at one interface and a BO₂ plane at the other, and the barriers are the mean of the two. Those planes leave no charge even where the cations' valences differ, so any electron gas is left out.", "definitions": "The barrier for electrons is the second layer's conduction edge less the first's, and that for holes is the first's valence edge less the second's. Of the four methods, the last is the result, and the only one that the check against measurements speaks of. The substrate only sets the lattice in the plane. Strain is positive under tension, against a lattice that in an alloy is interpolated linearly between calculated ones.", "barriers_from_the_first_layer_into_the_second_eV": {"r²SCAN": {"electrons": -2.45, "holes": 0.863}, "HSE06": {"electrons": -2.495, "holes": 1.269}, "dielectric-dependent hybrid": {"electrons": -2.424, "holes": 1.414}, "that hybrid with spin–orbit coupling": {"electrons": -1.956, "holes": 1.384}}, "calculated_alignment": "staggered (type II)", "layers": [{"material": "BiYO₃", "is_an_ordered_model_of_an_alloy": false, "strains_along_the_cell_vectors_in_the_plane_percent": [-2.16, -2.16], "principal_strains_in_the_plane_percent": [-2.16, -2.16], "strain_along_the_growth_percent": 1.78, "mean_bonds_A": {"Y–O": 2.267}, "mean_B_O_B_angles_degrees": {"in the plane": 134.5, "across the plane": 135.4}, "electronic_permittivity_r2scan": 5.25, "share_of_exact_exchange": 0.19, "orbitals_of_the_edges_r2scan": {"valence": {"O 2p": 0.776, "Bi 6s": 0.2, "Bi 6p": 0.019}, "conduction": {"O 2s": 0.14, "O 2p": 0.145, "Y 4s": 0.008, "Y 5s": 0.034, "Y 4d": 0.156, "Bi 6p": 0.517}}, "gap_eV": {"r²SCAN": 3.153, "HSE06": 3.74, "dielectric-dependent hybrid": 4.039, "that hybrid with spin–orbit coupling": 3.602}, "structure_before_relaxing_A": {"symbols": ["O", "O", "O", "O", "O", "O", "O", "O", "O", "O", "O", "O", "Y", "Y", "Y", "Y", "Bi", "Bi", "Bi", "Bi"], "cell": [[5.842, 0.0, 0.0], [0.0, 5.842, 0.0], [0.0, 0.0, 8.555385]], "positions": [[1.31445, 1.60655, -0.213891], [4.23545, 1.31445, 0.213891], [1.60655, 4.52755, -0.213891], [4.52755, 4.23545, 0.213891], [0.292091, 0.0, 2.138846], [2.628909, 2.921, 2.138846], [1.31445, 1.60655, 4.491584], [4.23545, 1.31445, 4.063801], [1.60655, 4.52755, 4.491584], [4.52755, 4.23545, 4.063801], [-0.292091, 0.0, 6.416538], [3.213091, 2.921, 6.416538], [0.0, 0.0, 0.0], [2.921, 2.921, 0.0], [0.0, 0.0, 4.277692], [2.921, 2.921, 4.277692], [2.921, 0.0, 2.138846], [0.0, 2.921, 2.138846], [2.921, 0.0, 6.416538], [0.0, 2.921, 6.416538]]}, "structure_after_relaxing_A": {"symbols": ["O", "O", "O", "O", "O", "O", "O", "O", "O", "O", "O", "O", "Y", "Y", "Y", "Y", "Bi", "Bi", "Bi", "Bi"], "cell": [[5.842, 0.0, 0.0], [0.0, 5.842, 0.0], [0.0, 0.0, 8.594236]], "positions": [[1.001461, 1.884728, 7.994454], [3.922461, 1.036272, 0.599782], [1.919539, 4.805728, 7.994454], [4.840539, 3.957272, 0.599782], [0.844753, 0.253273, 2.148559], [2.076247, 3.174273, 2.148559], [1.001461, 1.884728, 4.8969], [3.922461, 1.036272, 3.697336], [1.919539, 4.805728, 4.8969], [4.840539, 3.957272, 3.697336], [4.997247, -0.253273, 6.445677], [3.765753, 2.667727, 6.445677], [0.0, 0.0, 0.0], [2.921, 2.921, 0.0], [-0.0, 0.0, 4.297118], [2.921, 2.921, 4.297118], [2.98795, -0.202898, 2.148559], [-0.06695, 2.718102, 2.148559], [2.85405, 0.202898, 6.445677], [0.06695, 3.123898, 6.445677]]}}, {"material": "BaSnO₃", "is_an_ordered_model_of_an_alloy": false, "strains_along_the_cell_vectors_in_the_plane_percent": [0.0, 0.0], "principal_strains_in_the_plane_percent": [0.0, 0.0], "strain_along_the_growth_percent": 0.01, "mean_bonds_A": {"Sn–O": 2.066}, "mean_B_O_B_angles_degrees": {"in the plane": 180.0, "across the plane": 180.0}, "electronic_permittivity_r2scan": 4.35, "share_of_exact_exchange": 0.23, "orbitals_of_the_edges_r2scan": {"valence": {"O 2p": 1.0}, "conduction": {"O 2s": 0.264, "Sn 5s": 0.685, "Ba 5s": 0.006, "Ba 6s": 0.045}}, "gap_eV": {"r²SCAN": 1.566, "HSE06": 2.514, "dielectric-dependent hybrid": 3.029, "that hybrid with spin–orbit coupling": 3.031}, "structure_before_relaxing_A": {"symbols": ["O", "O", "O", "O", "O", "O", "O", "O", "O", "O", "O", "O", "Sn", "Sn", "Sn", "Sn", "Ba", "Ba", "Ba", "Ba"], "cell": [[5.842, 0.0, 0.0], [0.0, 5.842, 0.0], [0.0, 0.0, 8.262]], "positions": [[1.31445, 1.60655, -0.206546], [4.23545, 1.31445, 0.206546], [1.60655, 4.52755, -0.206546], [4.52755, 4.23545, 0.206546], [0.292106, 0.0, 2.0655], [2.628894, 2.921, 2.0655], [1.31445, 1.60655, 4.337546], [4.23545, 1.31445, 3.924454], [1.60655, 4.52755, 4.337546], [4.52755, 4.23545, 3.924454], [-0.292106, 0.0, 6.1965], [3.213106, 2.921, 6.1965], [0.0, 0.0, 0.0], [2.921, 2.921, 0.0], [0.0, 0.0, 4.131], [2.921, 2.921, 4.131], [2.921, 0.0, 2.0655], [0.0, 2.921, 2.0655], [2.921, 0.0, 6.1965], [0.0, 2.921, 6.1965]]}, "structure_after_relaxing_A": {"symbols": ["O", "O", "O", "O", "O", "O", "O", "O", "O", "O", "O", "O", "Sn", "Sn", "Sn", "Sn", "Ba", "Ba", "Ba", "Ba"], "cell": [[5.842, 0.0, 0.0], [0.0, 5.842, 0.0], [0.0, 0.0, 8.262715]], "positions": [[1.460458, 1.460565, 8.26254], [4.381458, 1.460435, 0.000175], [1.460542, 4.381565, 8.26254], [4.381542, 4.381435, 0.000175], [0.000294, 3.1e-05, 2.065679], [2.920706, 2.921031, 2.065679], [1.460458, 1.460565, 4.131533], [4.381458, 1.460435, 4.131183], [1.460542, 4.381565, 4.131533], [4.381542, 4.381435, 4.131183], [5.841706, -3.1e-05, 6.197037], [2.921294, 2.920969, 6.197037], [0.0, 0.0, 0.0], [2.921, 2.921, 0.0], [0.0, 0.0, 4.131358], [2.921, 2.921, 4.131358], [2.921014, 0.000143, 2.065679], [-1.4e-05, 2.921143, 2.065679], [2.920986, -0.000143, 6.197037], [1.4e-05, 2.920857, 6.197037]]}}], "superlattice": {"thicknesses_A": {"BaSnO₃": 22.7, "BiYO₃": 27.9}, "atoms_held": [1, 3, 6, 8, 11, 14, 17, 20, 23, 26, 29, 31, 34, 36, 39, 42, 45, 48, 51, 53, 56, 59, 63, 66, 70, 73, 76, 79, 82, 85, 89, 92, 95, 98, 102, 105, 108, 111, 115, 118], "structure_before_relaxing_A": {"symbols": ["O", "O", "O", "O", "O", "O", "O", "O", "O", "O", "O", "O", "O", "O", "O", "O", "O", "O", "O", "O", "O", "O", "O", "O", "O", "O", "O", "O", "O", "O", "O", "O", "O", "Sn", "Sn", "Sn", "Sn", "Sn", "Sn", "Sn", "Sn", "Sn", "Sn", "Sn", "Ba", "Ba", "Ba", "Ba", "Ba", "Ba", "Ba", "Ba", "Ba", "Ba", "Ba", "O", "O", "O", "O", "O", "O", "O", "O", "O", "O", "O", "O", "O", "O", "O", "O", "O", "O", "O", "O", "O", "O", "O", "O", "O", "O", "O", "O", "O", "O", "O", "O", "O", "O", "O", "O", "O", "O", "O", "Y", "Y", "Y", "Y", "Y", "Y", "Y", "Y", "Y", "Y", "Y", "Y", "Y", "Bi", "Bi", "Bi", "Bi", "Bi", "Bi", "Bi", "Bi", "Bi", "Bi", "Bi", "Bi", "Bi"], "cell": [[5.842, 0.0, 0.0], [0.0, 5.842, 0.0], [0.0, 0.0, 50.653733]], "positions": [[1.460458, 1.460565, 50.653558], [1.460458, 1.460565, 8.26254], [1.460458, 1.460565, 16.525255], [4.381458, 1.460435, 8.26289], [4.381458, 1.460435, 16.525605], [1.460542, 4.381565, 50.653558], [1.460542, 4.381565, 8.26254], [1.460542, 4.381565, 16.525255], [4.381542, 4.381435, 8.26289], [4.381542, 4.381435, 16.525605], [0.000294, 3.1e-05, 2.065679], [0.000294, 3.1e-05, 10.328394], [0.000294, 3.1e-05, 18.591109], [2.920706, 2.921031, 2.065679], [2.920706, 2.921031, 10.328394], [2.920706, 2.921031, 18.591109], [1.460458, 1.460565, 4.131533], [1.460458, 1.460565, 12.394248], [1.460458, 1.460565, 20.656963], [4.381458, 1.460435, 4.131183], [4.381458, 1.460435, 12.393898], [4.381458, 1.460435, 20.656613], [1.460542, 4.381565, 4.131533], [1.460542, 4.381565, 12.394248], [1.460542, 4.381565, 20.656963], [4.381542, 4.381435, 4.131183], [4.381542, 4.381435, 12.393898], [4.381542, 4.381435, 20.656613], [5.841706, 5.841969, 6.197037], [5.841706, 5.841969, 14.459752], [2.921294, 2.920969, 6.197037], [2.921294, 2.920969, 14.459752], [2.921294, 2.920969, 22.722467], [-0.0, 0.0, -0.0], [-0.0, 0.0, 8.262715], [-0.0, 0.0, 16.52543], [2.921, 2.921, 8.262715], [2.921, 2.921, 16.52543], [-0.0, 0.0, 4.131358], [-0.0, 0.0, 12.394073], [-0.0, 0.0, 20.656788], [2.921, 2.921, 4.131358], [2.921, 2.921, 12.394073], [2.921, 2.921, 20.656788], [2.921014, 0.000143, 2.065679], [2.921014, 0.000143, 10.328394], [2.921014, 0.000143, 18.591109], [5.841986, 2.921143, 2.065679], [5.841986, 2.921143, 10.328394], [5.841986, 2.921143, 18.591109], [2.920986, 5.841857, 6.197037], [2.920986, 5.841857, 14.459752], [1.4e-05, 2.920857, 6.197037], [1.4e-05, 2.920857, 14.459752], [1.4e-05, 2.920857, 22.722467], [1.001461, 1.884728, 24.271243], [1.001461, 1.884728, 32.865479], [1.001461, 1.884728, 41.459715], [3.922461, 1.036272, 25.470807], [3.922461, 1.036272, 34.065043], [3.922461, 1.036272, 42.659279], [3.922461, 1.036272, 0.599782], [1.919539, 4.805728, 24.271243], [1.919539, 4.805728, 32.865479], [1.919539, 4.805728, 41.459715], [4.840539, 3.957272, 25.470807], [4.840539, 3.957272, 34.065043], [4.840539, 3.957272, 42.659279], [4.840539, 3.957272, 0.599782], [0.844753, 0.253273, 27.019584], [0.844753, 0.253273, 35.61382], [0.844753, 0.253273, 44.208056], [2.076247, 3.174273, 27.019584], [2.076247, 3.174273, 35.61382], [2.076247, 3.174273, 44.208056], [1.001461, 1.884728, 29.767925], [1.001461, 1.884728, 38.362161], [1.001461, 1.884728, 46.956397], [3.922461, 1.036272, 28.568361], [3.922461, 1.036272, 37.162597], [3.922461, 1.036272, 45.756833], [1.919539, 4.805728, 29.767925], [1.919539, 4.805728, 38.362161], [1.919539, 4.805728, 46.956397], [4.840539, 3.957272, 28.568361], [4.840539, 3.957272, 37.162597], [4.840539, 3.957272, 45.756833], [4.997247, 5.588727, 22.722466], [4.997247, 5.588727, 31.316702], [4.997247, 5.588727, 39.910938], [4.997247, 5.588727, 48.505174], [3.765753, 2.667727, 31.316702], [3.765753, 2.667727, 39.910938], [3.765753, 2.667727, 48.505174], [-0.0, -0.0, 24.871025], [-0.0, -0.0, 33.465261], [-0.0, -0.0, 42.059497], [2.921, 2.921, 24.871025], [2.921, 2.921, 33.465261], [2.921, 2.921, 42.059497], [2.921, 2.921, -0.0], [-0.0, -0.0, 29.168143], [-0.0, -0.0, 37.762379], [-0.0, -0.0, 46.356615], [2.921, 2.921, 29.168143], [2.921, 2.921, 37.762379], [2.921, 2.921, 46.356615], [2.98795, 5.639102, 27.019584], [2.98795, 5.639102, 35.61382], [2.98795, 5.639102, 44.208056], [5.77505, 2.718102, 27.019584], [5.77505, 2.718102, 35.61382], [5.77505, 2.718102, 44.208056], [2.85405, 0.202898, 22.722466], [2.85405, 0.202898, 31.316702], [2.85405, 0.202898, 39.910938], [2.85405, 0.202898, 48.505174], [0.06695, 3.123898, 31.316702], [0.06695, 3.123898, 39.910938], [0.06695, 3.123898, 48.505174]]}, "structure_after_relaxing_A": {"symbols": ["O", "O", "O", "O", "O", "O", "O", "O", "O", "O", "O", "O", "O", "O", "O", "O", "O", "O", "O", "O", "O", "O", "O", "O", "O", "O", "O", "O", "O", "O", "O", "O", "O", "Sn", "Sn", "Sn", "Sn", "Sn", "Sn", "Sn", "Sn", "Sn", "Sn", "Sn", "Ba", "Ba", "Ba", "Ba", "Ba", "Ba", "Ba", "Ba", "Ba", "Ba", "Ba", "O", "O", "O", "O", "O", "O", "O", "O", "O", "O", "O", "O", "O", "O", "O", "O", "O", "O", "O", "O", "O", "O", "O", "O", "O", "O", "O", "O", "O", "O", "O", "O", "O", "O", "O", "O", "O", "O", "O", "Y", "Y", "Y", "Y", "Y", "Y", "Y", "Y", "Y", "Y", "Y", "Y", "Y", "Bi", "Bi", "Bi", "Bi", "Bi", "Bi", "Bi", "Bi", "Bi", "Bi", "Bi", "Bi", "Bi"], "cell": [[5.842, 0.0, 0.0], [0.0, 5.842, 0.0], [0.0, 0.0, 50.653733]], "positions": [[0.993982, 1.742969, 50.180902], [1.460458, 1.460565, 8.26254], [1.45892, 1.453969, 16.499221], [4.381458, 1.460435, 8.26289], [4.379233, 1.45547, 16.544037], [1.688756, 4.812265, 50.194182], [1.460542, 4.381565, 8.26254], [1.456301, 4.374162, 16.481327], [4.381542, 4.381435, 8.26289], [4.377129, 4.377235, 16.529592], [0.163704, 0.030263, 2.016669], [0.000294, 3.1e-05, 10.328394], [0.061736, -0.03595, 18.571704], [2.774057, 2.930945, 2.105545], [2.920706, 2.921031, 10.328394], [2.847936, 2.931982, 18.572006], [1.484068, 1.410033, 4.209958], [1.460458, 1.460565, 12.394248], [1.418909, 1.476332, 20.682377], [4.398296, 1.460134, 4.083037], [4.381458, 1.460435, 12.393898], [4.373866, 1.44373, 20.515633], [1.415111, 4.340615, 4.206462], [1.460542, 4.381565, 12.394248], [1.448606, 4.364823, 20.724444], [4.364922, 4.390776, 4.07828], [4.381542, 4.381435, 12.393898], [4.393601, 4.346114, 20.578696], [5.796951, 5.836893, 6.200533], [5.841706, 5.841969, 14.459752], [2.959439, 2.918521, 6.196514], [2.921294, 2.920969, 14.459752], [3.067859, 2.635316, 22.669723], [-0.089749, 0.011533, -0.111239], [0.0, 0.0, 8.262715], [0.002654, -0.007574, 16.517012], [2.921, 2.921, 8.262715], [2.913029, 2.917471, 16.516386], [0.007237, -0.013688, 4.125931], [0.0, 0.0, 12.394073], [0.000481, -0.007726, 20.626443], [2.902147, 2.907381, 4.140141], [2.921, 2.921, 12.394073], [2.923926, 2.92198, 20.62396], [2.911027, -0.036289, 2.149253], [2.921014, 0.000143, 10.328394], [2.91733, -0.008717, 18.593966], [5.826961, 2.873596, 2.138676], [5.841986, 2.921143, 10.328394], [5.83627, 2.910343, 18.561119], [2.921936, 5.834226, 6.214062], [2.920986, 5.841857, 14.459752], [-0.006337, 2.913404, 6.212858], [1.4e-05, 2.920857, 14.459752], [0.05834, 2.986823, 22.616586], [0.942279, 2.051117, 24.898646], [1.001461, 1.884728, 32.865479], [1.006385, 1.884666, 41.44808], [3.958703, 1.027017, 24.805553], [3.922461, 1.036272, 34.065043], [3.933112, 1.047357, 42.660984], [4.045276, 1.060725, 0.110658], [2.006491, 4.893805, 24.277661], [1.919539, 4.805728, 32.865479], [1.914694, 4.802738, 41.444262], [4.832497, 4.031126, 25.454314], [4.840539, 3.957272, 34.065043], [4.832291, 3.973623, 42.665741], [4.798158, 4.078981, 0.07807], [0.887725, 0.220127, 27.111519], [0.844753, 0.253273, 35.61382], [0.886127, 0.280095, 44.195956], [2.133351, 3.397054, 27.08187], [2.076247, 3.174273, 35.61382], [2.056992, 3.191746, 44.184886], [0.948719, 1.951518, 29.755488], [1.001461, 1.884728, 38.362161], [1.082831, 1.860955, 47.046636], [3.879385, 1.077405, 28.549214], [3.922461, 1.036272, 37.162597], [3.969185, 1.066185, 45.747101], [1.865108, 4.815204, 29.816708], [1.919539, 4.805728, 38.362161], [1.960048, 4.830603, 46.979433], [4.627824, 4.150339, 28.413047], [4.840539, 3.957272, 37.162597], [4.878631, 3.96929, 45.779849], [5.497818, 5.864033, 22.682954], [4.972286, 5.601069, 31.327242], [4.997247, 5.588727, 39.910938], [5.117605, 5.638439, 48.484287], [3.776689, 2.692623, 31.328442], [3.765753, 2.667727, 39.910938], [3.711096, 2.63821, 48.408034], [0.174954, 0.013796, 24.928021], [0.0, 0.0, 33.465261], [0.013722, 0.006066, 42.061225], [2.894805, 2.99662, 24.897693], [2.921, 2.921, 33.465261], [2.915145, 2.927273, 42.057597], [2.950326, 2.955, -0.091872], [-0.035132, 0.037039, 29.171535], [0.0, 0.0, 37.762379], [0.074476, 0.021925, 46.34595], [2.937896, 2.949015, 29.217409], [2.921, 2.921, 37.762379], [2.892958, 2.948597, 46.314438], [3.043557, 5.582599, 27.019943], [2.98795, 5.639102, 35.61382], [3.028394, 5.658607, 44.222664], [5.885836, 2.764318, 26.900403], [5.77505, 2.718102, 35.61382], [5.756423, 2.730251, 44.208846], [3.234509, 0.313777, 22.825178], [2.835785, 0.212285, 31.325302], [2.85405, 0.202898, 39.910938], [2.898285, 0.266146, 48.567323], [0.081583, 3.151261, 31.346568], [0.06695, 3.123898, 39.910938], [-0.003721, 3.128973, 48.585019]]}}, "run_times": ["r²SCAN relaxation of a strained layer in the DFT code, 4 runs (20 atoms): 31 to 136 s each on 16 vCPUs (AMD EPYC, Intel Xeon).", "r²SCAN bands and permittivity of a strained layer in the DFT code, 2 runs (20 atoms): 57 to 83 s each on 16 vCPUs (AMD EPYC, Intel Xeon).", "r²SCAN, HSE06, dielectric-dependent hybrid and spin–orbit levels of a strained layer in the DFT code, 2 runs (20 atoms): 113 to 128 s each on 16 vCPUs (AMD EPYC).", "r²SCAN relaxation of the superlattice (120 atoms): 316 s on 16 vCPUs (AMD EPYC)."]}